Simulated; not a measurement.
{"formula": "Mg2CoGa", "space_group": "P6_3/mmc", "property": "magnetocrystalline anisotropy and orbital moments", "method": {"name": "r²SCAN with spin–orbit coupling, in the projected form, by second variation, summed by tetrahedra", "program": "dft", "known_error": "On 20 ferromagnetic metals in our tests, given their measured structures and orders, it had the measured easy direction for 16 and the anisotropy constant within a factor of two for 10, but another order can reverse its sign. r²SCAN has no unique form for spins that can tilt. On 60 random magnets with small cells, in the DFT code but with smearing, older PAW data and coarser k-meshes, the spin–orbit part in its multicollinear form, which we trust less, differed from the projected form's by a median of 21%, and had the other sign for 6. In the projected form, second variation came within 10% of self-consistent runs for 56 of the 58 of those that had both."}, "notes": ["The anisotropy is for 0 K, and includes the dipolar energy. We haven't tested the orbital moments against measurements.", "The remaining notes are on the crystal's structure and ground state.", "r²SCAN puts the magnetic metals Cr, Fe and Co too low in energy beside many of their compounds, so one that has been made can seem unstable, most of all where that element is among its competing phases.", "r²SCAN can give a metal moments that are too large, or that the real one lacks, and can choose the wrong order."], "caution": "The crystal's structure or ground state is in some doubt; see the notes after the results.", "structure": {"cell": {"a": 4.207, "c": 8.705}, "sites": [["Mg", "4f", "1/3", "2/3", 0.5853], ["Co", "2c", "1/3", "2/3", 0.25], ["Ga", "2b", 0, 0, 0.25]], "relaxed_in": "r²SCAN", "starting_structure": "a calculated one from the Alexandria database"}, "values": {"anisotropy_constant_MJ_per_m3": 0.13, "anisotropy_energy_meV_per_magnetic_atom": 0.055, "easy_axis": "[0.12 0.25 1]", "hard_axis": "a", "direction_is_clear_of_the_k_point_error": true, "orbital_moments_μB": {"spins along [0.12 0.25 1]": {"Co": 0.095}, "spins along [0.50 1 −0.04]": {"Co": 0.073}}}, "ground_state": {"method": "r²SCAN", "program": "dft", "energy_above_hull_meV_per_atom": 119, "magnetic_order": "antiferromagnetic"}, "notes_on_the_results": {"notes": ["In the calculated order, spins are opposed in 2/3 of the Co–Co pairs at 4.21 Å and in half at 4.98 Å. The real crystal's pattern can be another.", "Spin–orbit coupling is added to the collinear state by second variation. In r²SCAN the spin moments within atomic spheres are Co ±1.09 μB.", "The easiest direction is [0.12 0.25 1]. Spins along [0.50 1 −0.04] cost 0.055 meV per magnetic atom more, and along a, the hardest, 0.124. The barrier between the first two is K = 0.131 MJ/m³, to within about 0.022 from the k-points and how they are summed. The order has less symmetry than the crystal, and this is for the domain whose spins are reversed by the shortest step along [110] and kept by that along a.", "In meV per magnetic atom, the energy along [0.50 1 −0.04] less that along [0.12 0.25 1] is made of +0.049 from spin–orbit coupling in second variation with smearing, +0.003 from removing the smearing and +0.002 from the dipolar fields between the atoms (without a sample's shape). Half the change in each element's spin–orbit energy is Mg +0.003, Co +0.008, Ga +0.037. That splits what two elements cause together equally between them, and would add up to the first part if second order were exact.", "Orbital moments are means over a site's atoms, projected on orthogonalised (Löwdin) atomic orbitals, in second variation, and positive where parallel to the atom's spin.", "The dipolar part is summed over the spin density of the run without spin–orbit coupling. It leaves out each atom's field on itself, taking an atom to be all the points that lie nearest to it.", "In its projected form, r²SCAN sees the spin density only along the direction that is being tested, so a tilt of the spins away from that direction has no exchange field.", "The finest k-mesh has 1,080 points. The directions' energies are summed on it by tetrahedra, which have no smearing but converge more slowly with the k-mesh. The density, the spin and orbital moments and the elements' shares have a Gaussian smearing of 0.1 eV. The PAW data and the cutoff, of 561 eV, are the defaults of the DFT code.", "The remaining notes are on the crystal's structure and ground state.", "In its magnetic order, a distortion strains the crystal by up to 1.0% and shifts atoms by up to 0.01 Å, which is averaged out in the structure that is given."]}, "run_times": {"this_property": ["r²SCAN single point (16 atoms, 135 k-points, spin-polarised): 32 s on 8 vCPUs (Intel Xeon).", "NumPy and SciPy, dipolar sum over the spin density: 6 s on 8 vCPUs (Intel Xeon).", "r²SCAN single point with force-theorem magnetic anisotropy, continued from the converged state (16 atoms, 135 k-points, 1,080-point k-mesh for the non-self-consistent bands, spin-polarised): 7.5 min on 8 vCPUs (Intel Xeon).", "Together these used 65 vCPU-minutes."]}}